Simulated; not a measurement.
{"material": "amorphous Be₂Ta₂O₇ on 4H-SiC", "family": "amorphous insulators on GaN and silicon carbide", "design": {"channel": "4H-SiC", "host": "Be", "guest": "Ta", "share": 0.5, "nitrogen": 0}, "what": "one cell of amorphous Be₂Ta₂O₇", "formula": "Be20Ta20O70", "method": "Quenched from the melt with the learned potential PET-MAD, which also gave the vibrations, and relaxed with its cell in r²SCAN (our DFT code). The gap with vibrations is from one snapshot, so its difference from the gap at rest is noisy. A gap is at Γ. It passes over one filled level for every 20 anions, and up to as many empty ones that are spread over fewer than ten atoms. The optical permittivity is from r²SCAN in VASP.", "check_against_measurements": {"summary": "Barriers for holes were compared with 18 photoemission values from three groups, mostly of simple oxides on GaN. A change of insulator within one group's values was 0.63 eV off, against 1.03 eV for predicting no change, but among the metal oxides alone it was hardly better than predicting no change. Barriers for electrons failed the same check (1.6 eV off, no better than no change), and oxynitrides, the interface's own dipole and the other properties are unchecked.", "properties": {"barrier for holes": {"bar": "missed, with an error in a change of 0.63 eV, where 0.5 was allowed and predicting no change gives 1.03", "least_change_taken_as_resolved": "0.65 eV"}}, "failed": {"barrier for electrons": "an error in a change of 1.63 eV, against a bar of 0.50 and 1.60 for predicting no change"}}, "known_limit": "Against 12 measured cases on GaN and SiC, ten of this method's conduction edges were within about 0.8 eV, as often high as low. MgO's was about 3 eV too low, and that of an oxide of Al and Ti 1.5 eV too high. So a change in the barrier for electrons between insulators was no better than predicting none.", "caveats": ["By our own rule, a cell is partly crystallised if its cations' strongest Bragg peak is over half a perfect crystal's. Glassy ones have 0.15 to 0.4 of it, and some lie between.", "The hybrid's gaps of these glasses can miss those of real films by about 2 eV either way. Silica's is 9.9 eV against a measured 8.9 (Afanas'ev and Stesmans, 2000), and MgO's barriers on GaN are 2.3 eV for holes and 0.1 for electrons, against a measured 1.2 and 2.8 (Supardan and colleagues, 2019)."], "quench_ps": 14.1, "partly_crystallised": false, "density_g_cm3": 5.69, "optical_permittivity_zz": 3.461, "gap_ev": {"r2scan": 4.058, "hse06": 5.156, "dielectric_dependent_pbe0": 6.298, "dielectric_dependent_pbe0_with_vibrations": 6.256}, "cations": {"Be": {"anions_around": 3.45, "median_bond_angstrom": 1.599}, "Ta": {"anions_around": 5.5, "median_bond_angstrom": 1.949}}, "largest_force_left_ev_angstrom": 0.041, "structure_from_learned_potential": {"lattice_angstrom": [[11.204, 0.0, 0.0], [0.0, 11.204, 0.0], [0.0, 0.0, 11.204]], "sites_fractional": [["Ta", 0.8739, 0.5691, 0.9412], ["O", 0.0857, 0.2843, 0.3812], ["O", 0.9031, 0.6522, 0.806], ["Ta", 0.6186, 0.7345, 0.0763], ["Be", 0.2985, 0.7565, 0.7276], ["Ta", 0.1164, 0.8195, 0.0094], ["O", 0.8019, 0.0339, 0.6306], ["Be", 0.2133, 0.4654, 0.6406], ["Be", 0.8265, 0.7219, 0.7078], ["O", 0.5924, 0.0929, 0.0646], ["Be", 0.0709, 0.5413, 0.0669], ["O", 0.3703, 0.5303, 0.1742], ["O", 0.5231, 0.3197, 0.1283], ["Be", 0.3086, 0.2922, 0.918], ["Be", 0.6652, 0.1182, 0.9532], ["Be", 0.6246, 0.5608, 0.6662], ["O", 0.4989, 0.8112, 0.1692], ["O", 0.0848, 0.7833, 0.4574], ["Be", 0.8634, 0.6672, 0.1988], ["O", 0.9658, 0.5749, 0.5746], ["O", 0.7657, 0.7017, 0.9782], ["O", 0.8652, 0.273, 0.9077], ["O", 0.5878, 0.4593, 0.7808], ["Ta", 0.795, 0.8802, 0.9258], ["O", 0.5409, 0.6632, 0.7433], ["O", 0.7808, 0.5922, 0.4128], ["Be", 0.5458, 0.4665, 0.4632], ["O", 0.537, 0.8396, 0.5811], ["O", 0.4633, 0.3449, 0.4235], ["O", 0.7352, 0.6512, 0.6233], ["O", 0.7185, 0.6587, 0.1978], ["O", 0.0622, 0.2465, 0.6271], ["O", 0.2147, 0.9139, 0.9247], ["O", 0.5803, 0.8274, 0.9291], ["Ta", 0.7246, 0.3488, 0.8316], ["Ta", 0.4484, 0.4029, 0.2432], ["O", 0.4312, 0.9151, 0.3847], ["O", 0.1281, 0.4672, 0.1697], ["O", 0.9424, 0.6042, 0.0986], ["O", 0.6486, 0.9773, 0.2743], ["Be", 0.0148, 0.2893, 0.5], ["O", 0.0274, 0.1085, 0.8827], ["O", 0.4977, 0.2095, 0.6432], ["O", 0.1966, 0.5579, 0.5421], ["Ta", 0.1333, 0.3108, 0.2262], ["Ta", 0.0136, 0.2533, 0.9805], ["O", 0.1534, 0.5063, 0.7598], ["O", 0.0783, 0.9066, 0.1494], ["Ta", 0.6165, 0.9119, 0.4167], ["O", 0.5991, 0.7284, 0.4], ["Be", 0.5147, 0.213, 0.0302], ["O", 0.6142, 0.063, 0.4933], ["O", 0.2617, 0.079, 0.7547], ["Be", 0.7334, 0.7042, 0.4888], ["O", 0.5295, 0.6054, 0.0072], ["O", 0.8908, 0.3483, 0.4924], ["Ta", 0.6425, 0.1126, 0.652], ["O", 0.3023, 0.3085, 0.257], ["O", 0.7707, 0.0407, 0.9114], ["O", 0.9735, 0.277, 0.1388], ["O", 0.2533, 0.7567, 0.1381], ["O", 0.308, 0.763, 0.5852], ["O", 0.3419, 0.7057, 0.3315], ["Be", 0.1161, 0.4192, 0.8498], ["O", 0.3116, 0.1112, 0.4819], ["O", 0.3828, 0.8661, 0.7775], ["O", 0.2851, 0.3505, 0.6216], ["O", 0.7693, 0.8495, 0.4744], ["O", 0.0204, 0.4446, 0.952], ["Be", 0.6491, 0.9981, 0.1395], ["Ta", 0.4272, 0.7181, 0.479], ["Ta", 0.9098, 0.9361, 0.5588], ["Ta", 0.3809, 0.2511, 0.5366], ["O", 0.7305, 0.2436, 0.6954], ["O", 0.3346, 0.0128, 0.1373], ["Be", 0.2959, 0.9644, 0.8223], ["Ta", 0.0455, 0.871, 0.3153], ["O", 0.8223, 0.4471, 0.7257], ["Be", 0.3129, 0.9901, 0.425], ["O", 0.6477, 0.457, 0.5589], ["Be", 0.2917, 0.1318, 0.0749], ["O", 0.3297, 0.642, 0.8196], ["O", 0.7477, 0.4662, 0.9614], ["O", 0.3749, 0.1962, 0.9884], ["Be", 0.3088, 0.6426, 0.211], ["Ta", 0.5515, 0.8351, 0.758], ["O", 0.7426, 0.8293, 0.7697], ["Be", 0.1846, 0.6267, 0.8309], ["O", 0.1644, 0.2917, 0.8751], ["O", 0.7241, 0.8887, 0.0871], ["O", 0.6144, 0.2409, 0.9099], ["O", 0.9311, 0.7923, 0.6353], ["O", 0.4574, 0.566, 0.5218], ["O", 0.5796, 0.0102, 0.7639], ["O", 0.2199, 0.9313, 0.338], ["Ta", 0.8215, 0.4832, 0.552], ["O", 0.3702, 0.4139, 0.8992], ["O", 0.5742, 0.4996, 0.3236], ["O", 0.9577, 0.9861, 0.397], ["Ta", 0.1047, 0.1269, 0.7332], ["Ta", 0.4618, 0.5445, 0.8656], ["Be", 0.6685, 0.6055, 0.3236], ["O", 0.9345, 0.76, 0.27], ["O", 0.0488, 0.0012, 0.6387], ["O", 0.9616, 0.8559, 0.9445], ["Ta", 0.0953, 0.6779, 0.5889], ["O", 0.166, 0.1919, 0.0956], ["O", 0.153, 0.7373, 0.7417], ["O", 0.1286, 0.6496, 0.9692], ["Ta", 0.3476, 0.8761, 0.2223]]}, "structure_after_r2scan": {"lattice_angstrom": [[11.178, 0.339, -0.148], [0.339, 11.49, 0.156], [-0.148, 0.156, 11.191]], "sites_fractional": [["Ta", 0.8716, 0.5705, 0.9453], ["O", 0.0895, 0.2788, 0.3892], ["O", 0.9, 0.6412, 0.8039], ["Ta", 0.6161, 0.7387, 0.0736], ["Be", 0.2973, 0.7505, 0.7233], ["Ta", 0.1099, 0.8088, 0.0049], ["O", 0.7839, 0.0357, 0.62], ["Be", 0.2136, 0.4646, 0.6383], ["Be", 0.8254, 0.7196, 0.7058], ["O", 0.6085, 0.1005, 0.0721], ["Be", 0.074, 0.5417, 0.071], ["O", 0.3636, 0.5273, 0.1813], ["O", 0.5271, 0.3176, 0.1474], ["Be", 0.3242, 0.3048, 0.9305], ["Be", 0.6768, 0.1281, 0.9609], ["Be", 0.6304, 0.565, 0.6677], ["O", 0.4924, 0.8083, 0.1646], ["O", 0.0864, 0.7781, 0.4505], ["Be", 0.8647, 0.6715, 0.1994], ["O", 0.9707, 0.5708, 0.5761], ["O", 0.7624, 0.7024, 0.9754], ["O", 0.8813, 0.2753, 0.9093], ["O", 0.5966, 0.464, 0.7787], ["Ta", 0.7837, 0.8796, 0.9212], ["O", 0.5452, 0.6673, 0.746], ["O", 0.7844, 0.5971, 0.4126], ["Be", 0.5517, 0.4711, 0.4682], ["O", 0.5275, 0.8383, 0.5765], ["O", 0.4851, 0.3544, 0.431], ["O", 0.7367, 0.6508, 0.6237], ["O", 0.7202, 0.6624, 0.1975], ["O", 0.0586, 0.231, 0.6309], ["O", 0.2034, 0.8997, 0.9188], ["O", 0.5828, 0.8376, 0.9249], ["Ta", 0.735, 0.3453, 0.8292], ["Ta", 0.4598, 0.4098, 0.2569], ["O", 0.4212, 0.9128, 0.3747], ["O", 0.1312, 0.4649, 0.178], ["O", 0.9461, 0.6081, 0.1027], ["O", 0.642, 0.9671, 0.2716], ["Be", 0.0156, 0.2835, 0.504], ["O", 0.0503, 0.1177, 0.8987], ["O", 0.473, 0.2092, 0.6127], ["O", 0.2015, 0.5647, 0.5458], ["Ta", 0.1423, 0.3138, 0.2389], ["Ta", 0.0328, 0.2616, 0.9871], ["O", 0.1622, 0.5032, 0.7623], ["O", 0.0681, 0.8951, 0.1426], ["Ta", 0.604, 0.9118, 0.4152], ["O", 0.5967, 0.7285, 0.4017], ["Be", 0.53, 0.2221, 0.0428], ["O", 0.5978, 0.0578, 0.4854], ["O", 0.2535, 0.0607, 0.7507], ["Be", 0.7293, 0.7045, 0.4882], ["O", 0.5314, 0.6138, 0.0079], ["O", 0.8938, 0.3507, 0.4898], ["Ta", 0.6183, 0.1184, 0.6429], ["O", 0.3123, 0.3175, 0.3065], ["O", 0.764, 0.0384, 0.9036], ["O", 0.9891, 0.2801, 0.1444], ["O", 0.2525, 0.7544, 0.132], ["O", 0.307, 0.7631, 0.5829], ["O", 0.3419, 0.7089, 0.3281], ["Be", 0.124, 0.427, 0.8603], ["O", 0.3056, 0.1133, 0.4579], ["O", 0.3778, 0.8541, 0.7778], ["O", 0.2635, 0.3476, 0.5905], ["O", 0.7599, 0.847, 0.4782], ["O", 0.0238, 0.4494, 0.9577], ["Be", 0.6544, 0.9939, 0.1399], ["Ta", 0.4256, 0.7193, 0.4785], ["Ta", 0.8933, 0.9332, 0.5579], ["Ta", 0.357, 0.2611, 0.4921], ["O", 0.7073, 0.2374, 0.7036], ["O", 0.335, 0.0093, 0.1277], ["Be", 0.2868, 0.9471, 0.822], ["Ta", 0.0362, 0.87, 0.3123], ["O", 0.8309, 0.4318, 0.721], ["Be", 0.3029, 0.9938, 0.409], ["O", 0.6564, 0.4671, 0.5607], ["Be", 0.311, 0.1374, 0.0793], ["O", 0.3333, 0.6369, 0.8154], ["O", 0.7548, 0.4667, 0.9555], ["O", 0.3921, 0.2045, 0.9991], ["Be", 0.3113, 0.6451, 0.2114], ["Ta", 0.5475, 0.8352, 0.751], ["O", 0.7373, 0.8283, 0.7632], ["Be", 0.1895, 0.6222, 0.8291], ["O", 0.1815, 0.3069, 0.8987], ["O", 0.7232, 0.8852, 0.0849], ["O", 0.629, 0.255, 0.9275], ["O", 0.9273, 0.7869, 0.6327], ["O", 0.459, 0.5693, 0.5238], ["O", 0.5633, 0.0084, 0.7464], ["O", 0.2084, 0.9332, 0.3275], ["Ta", 0.8284, 0.4846, 0.5514], ["O", 0.3893, 0.4184, 0.9071], ["O", 0.5788, 0.5091, 0.3238], ["O", 0.946, 0.9808, 0.399], ["Ta", 0.0943, 0.1078, 0.7356], ["Ta", 0.472, 0.5456, 0.8675], ["Be", 0.6696, 0.6116, 0.324], ["O", 0.9269, 0.7654, 0.2692], ["O", 0.0272, 0.9885, 0.6536], ["O", 0.9522, 0.847, 0.9362], ["Ta", 0.0897, 0.6777, 0.588], ["O", 0.1925, 0.2044, 0.116], ["O", 0.1517, 0.7324, 0.7388], ["O", 0.1321, 0.6426, 0.9689], ["Ta", 0.3383, 0.8739, 0.2148]]}, "run_times": ["r²SCAN and HSE06 on the channel's crystal in our DFT code (8 atoms): 8 s on 16 vCPUs (Intel Xeon).", "melt, quench and vibrations of the glass with PET-MAD, 6 runs (110 atoms): 1,181 to 3,179 s each on 4 vCPUs (AMD EPYC, Intel Xeon).", "r²SCAN relaxation of the glass in our DFT code, 6 runs (110 atoms): 138 to 606 s each on 16 vCPUs (AMD EPYC, Intel Xeon).", "levels of the glass in our DFT code, once with HSE06 and twice with dielectric-dependent PBE0, 6 runs (110 atoms): 315 to 373 s each on 16 vCPUs (AMD EPYC, Intel Xeon).", "melt and quench of the insulator on the channel with PET-MAD, 10 runs (290 atoms): 1,152 to 1,842 s each on 16 vCPUs (AMD EPYC, Intel Xeon).", "r²SCAN relaxation of the stack in our DFT code, 10 runs (386 atoms): 238 to 728 s each on 16 vCPUs (Intel Xeon)."]}